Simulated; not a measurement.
{"formula": "NbO(PO4)", "space_group": "P4/n", "property": "thermal expansion", "method": {"name": "the quasi-harmonic approximation to first order (Grüneisen's relation), by finite displacements in r²SCAN", "program": "The DFT code for the forces and stresses, with our own scripts for the phonons and their sums", "known_error": "In our test of r²SCAN on 31 insulators without moments, mostly simple and all bonded in three dimensions, which left out unsettled results, the mean coefficient near 300 K was typically 9% from the measured one, and nine in ten were within 20%."}, "notes": ["The remaining notes are on the crystal's structure and ground state.", "In a wide-gap oxide of Ti, V, Nb, Ta, Mo or W, the gap in r²SCAN is typically 0 to 15% below the measured edge of absorption, by our tests."], "values": {"mean_linear_expansion_at_300_K_1e-6_per_K": null}, "structure": {"origin_choice": 2, "cell": {"a": 6.419, "c": 4.103}, "sites": [["Nb", "2c", 0.25, 0.25, 0.2813], ["P", "2a", 0.25, 0.75, 0], ["O", "2c", 0.25, 0.25, 0.7097], ["O", "8g", 0.0561, 0.73, 0.786]], "relaxed_in": "r²SCAN", "starting_structure": "a measured one from the Crystallography Open Database"}, "ground_state": {"method": "r²SCAN", "program": "dft", "energy_above_hull_meV_per_atom": 0, "magnetic_order": "none"}, "notes_on_the_results": {"notes": ["The expansion isn't settled, since its modes vary too much over the zone: a set of wavevectors and a finer one give mean linear coefficients of 6.5 and 5.0 × 10⁻⁶/K, and differ by up to 7.5 along an axis. The numbers that follow may be far off, and aren't counted as results. The phonons are frozen waves at 2 special wavevectors, in supercells of up to 28 atoms, with the crystal pulled and pushed by up to 0.8%. As a check, a set that samples the zone more coarsely (one special wavevector, in a supercell of 28 atoms) gives a mean coefficient of 6.5 × 10⁻⁶/K and a mean Grüneisen parameter of 0.63. Along an axis the two sets' coefficients differ by up to 7.5 × 10⁻⁶/K. Both sets were chosen by the learned potential PET-MAD, which gives 10.1 × 10⁻⁶/K for the mean coefficient, on a structure that the potential relaxed and DFT didn't.", "At 300 K the mean linear coefficient is 5.0 × 10⁻⁶/K: 0.8 across c and 13.4 along c. The mean coefficient is 4.0 at 200 K, 5.5 at 400 K, 5.8 at 500 K, 6.2 at 700 K, 6.4 at 1000 K and 6.5 at 1300 K, and averages 6.0 from 300 to 1000 K. The modes and the stiffness are kept as at 0 K, so above 300 K a real crystal's coefficient usually rises further than these do. At 100 K these wavevectors give 2.1, which may be far off, since they stand poorly for the lowest modes.", "At 300 K the coefficient is the mean Grüneisen parameter, 0.49, times the heat capacity, 2.24 J/(K cm³), over three times the bulk modulus, 73.8 GPa by Reuss's bound, all at the volume that zero-point motion gives at 0 K. The first two multiply to the thermal pressure coefficient, by which the pressure rises at fixed volume: 1.10 MPa/K. The full quasi-harmonic approximation, which lets the crystal soften as it swells, gives 5.3 × 10⁻⁶/K, and in insulators tends to overshoot.", "The lowest third of the modes, at 176 cm⁻¹ on average and with 62% of their kinetic energy on O, have a Grüneisen parameter of 0.54, and add 2.6 × 10⁻⁶/K to the mean coefficient. For the middle third (393 cm⁻¹, 82% on O) those are 0.53 and 2.0, and for the highest (902 cm⁻¹, 70% on O) 0.23 and 0.3. In the coarser set of wavevectors the parameters differ from these by up to 0.27, and the frequencies by up to 9%. Modes with a negative Grüneisen parameter cancel 10% of what the rest adds. In the coarser set that share is 15%.", "If the cell were held, the thermal pressure would grow by 0.65 across c and 1.45 along c, in MPa/K. The compliances that turn that into strain, at the volume of 0 K, are S₁₁ + S₁₂ = 4.44, S₁₃ = −1.47 and S₃₃ = 10.6 per TPa.", "Zero-point motion changes the static crystal's volume by +0.61%, and warming to 300 K by a further +0.25%, which makes 12.18 Å³ per atom. That takes the bulk modulus from the static crystal's 70.5 GPa to 72.0. The heat capacity at 300 K is 16.4 J/(K·mol of atoms) at constant volume, and 16.4 at constant pressure.", "In DFT the crystal passes our test of stability at the wavevectors that give these numbers, near the volume that zero-point motion gives it. It is stable throughout the zone in the learned potential PET-MAD, on a structure that the potential relaxed and DFT didn't. But in the learned potentials PET-OMAD and PET-OMat, which relax the structure in place of DFT, the crystal has imaginary modes of 48i and 50i cm⁻¹ at rest or under a slight strain. None of the distortions that DFT tried, frozen in with nothing relaxed, lowers its energy noticeably. If it has a very soft mode after all, so few wavevectors miss what that adds. Left out are defects, melting and other changes of phase, and any anharmonicity beyond the modes' shift with strain.", "A separate calculation of its harmonic spectrum, by frozen waves, found no imaginary mode at its own wavevectors."]}, "run_times": {"this_property": ["The learned potential PET-OMAD, relaxation, and quasi-harmonic phonons in supercells (14-atom unit cell): 93 s on 4 vCPUs (Intel Xeon).", "The learned potential PET-MAD, relaxation, and quasi-harmonic phonons in supercells (14-atom unit cell): 2.4 min on 4 vCPUs (Intel Xeon).", "The learned potential PET-OMat, relaxation, and quasi-harmonic phonons in supercells (14-atom unit cell): 1.8 min on 4 vCPUs (AMD EPYC).", "The learned potential PET-MAD, search for soft phonons and shears in small supercells, with nothing relaxed (14-atom unit cell, 6 irreducible q-points): 46 s on 4 vCPUs (Intel Xeon).", "The learned potential PET-OMat, search for soft phonons and shears in small supercells, with nothing relaxed (14-atom unit cell, 6 irreducible q-points): 27 s on 4 vCPUs (Intel Xeon).", "r²SCAN single point, 90 runs: from 5 s (14 atoms, 128 k-points) to 83 s (28 atoms, 3×3×3 k-mesh) on 4 vCPUs (AMD EPYC), summing to 48 min.", "r²SCAN single point, 49 runs: from 4 s (28 atoms, 108 k-points) to 28 s (28 atoms, 36 k-points) on 16 vCPUs, summing to 11 min.", "Together these used 6.5 vCPU-hours."]}}